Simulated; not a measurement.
{"formula": "Ba4SbP", "space_group": "P4/mmm", "property": "plasma frequency and Fermi velocity", "method": {"name": "r²SCAN+rVV10", "program": "The DFT code and BoltzTraP2 26.3.1", "known_error": "In our tests on 28 metals, its plasma frequencies missed the measured ones by 13% in the median and were mostly too high, most of all in the magnets Fe and FeSn, at 1.7 and 2.6 times the measured."}, "notes": ["BoltzTraP2 interpolated the bands from 90 irreducible k-points. The sums over the Fermi surface are at 300 K, without spin–orbit coupling. The plasma frequency is Drude's, unscreened. All electrons are taken to have one mean free path λ, which isn't calculated. Correlations that make electrons heavier are left out."], "values": {"plasma_frequency_eV": 2.23, "rms_fermi_velocity_1e5_m_per_s": 4.06, "resistivity_times_mean_free_path_1e-16_ohm_m2": 41.0, "lowest_plasma_frequency_eV": 2.18, "highest_plasma_frequency_eV": 2.31, "resistivity_times_mean_free_path_along_best_axis_1e-16_ohm_m2": 40.2, "resistivity_times_mean_free_path_along_worst_axis_1e-16_ohm_m2": 41.4}, "structure": {"cell": {"a": 5.574, "c": 7.95}, "sites": [["Ba", "4i", 0, 0.5, 0.2715], ["Sb", "1a", 0, 0, 0], ["P", "1d", 0.5, 0.5, 0.5]], "relaxed_in": "r²SCAN+rVV10", "starting_structure": "a calculated one from the Alexandria database"}, "ground_state": {"method": "r²SCAN+rVV10", "program": "dft", "energy_above_hull_meV_per_atom": 52, "magnetic_order": "none"}, "notes_on_the_results": {"notes": ["The plasma frequency is 2.18 eV in the ab plane and 2.31 along c, with a root mean square of 2.23. On their own k-mesh, these sums have 0.47 states per eV and atom at the Fermi level.", "The resistivity times λ is 41.4 × 10⁻¹⁶ Ω m² in the ab plane and 40.2 along c, with a harmonic mean of 41.0."]}, "run_times": {"this_property": ["r²SCAN+rVV10 single point with band energies (6 atoms, 245 k-points, bands at 40 k-points): 14 s on 4 vCPUs (AMD EPYC).", "r²SCAN+rVV10 single point with band energies, 2 runs (6 atoms, 245 k-points): 6 s (bands at 90 k-points) and 7 s (bands at 320 k-points) on 16 vCPUs (AMD EPYC).", "BoltzTraP2, band interpolation and Boltzmann transport, 2 runs (6 atoms, 4 bands): 3 s (40 irreducible k-points) and 3 s (90 irreducible k-points) on 4 vCPUs (AMD EPYC).", "Together these used 4.8 vCPU-minutes."]}}